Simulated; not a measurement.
{"formula": "BaCo2Si2O7", "space_group": "C2/c", "property": "band gap and magnetic moments under pressure", "method": {"name": "r²SCAN+U (U = 2.3 eV on Co), from cells of slightly less and more volume with the shape and atoms relaxed, at 0 K", "program": "dft", "known_error": "In our tests of r²SCAN on nine mostly stiff crystals without moments, the gap's dE/d ln V was on average 1.0 eV from the measured one and its dE/dP 7 meV per GPa, though a soft crystal's error per GPa can be many times that, and those tests say nothing of a magnet's slopes."}, "notes": ["The remaining notes are on the crystal's structure and ground state.", "In our tests on oxides, the gap in r²SCAN with a U missed measured ones by 0.5 eV on average, and was about as often too wide as too narrow.", "r²SCAN+U can choose the wrong magnetic order, or give one to a crystal that really has none."], "caution": "Some of these results are doubtful; see the notes after them.", "structure": {"cell": {"a": 7.246, "b": 12.814, "c": 13.745, "beta": 90.22}, "sites": [["Ba", "8f", 0.1982, 0.0185, 0.1222], ["Co", "4e", 0, 0.229, 0.25], ["Co", "4e", 0, 0.7728, 0.25], ["Co", "8f", 0.0315, 0.2294, 0.5105], ["Si", "8f", 0.1765, 0.3938, 0.6186], ["Si", "8f", 0.2097, 0.3773, 0.134], ["O", "8f", 0.0043, 0.3185, 0.8668], ["O", "8f", 0.0726, 0.2786, 0.1156], ["O", "8f", 0.0879, 0.4867, 0.1221], ["O", "8f", 0.1238, 0.111, 0.9436], ["O", "8f", 0.1692, 0.1153, 0.2977], ["O", "8f", 0.219, 0.1357, 0.7544], ["O", "8f", 0.2494, 0.1357, 0.489]], "relaxed_in": "r²SCAN+U (U = 2.3 eV on Co)", "starting_structure": "a measured one from the Crystallography Open Database"}, "values": {"gap_slope_with_pressure_meV_per_GPa": null, "gap_slope_with_log_volume_eV": null, "least_direct_gap_slope_with_log_volume_eV": null, "log_moment_slope_with_log_volume": 0.02, "hydrostatic_bulk_modulus_GPa": 62.7}, "ground_state": {"method": "r²SCAN+U", "program": "dft", "energy_above_hull_meV_per_atom": 0, "band_gap_eV": 3.52, "magnetic_order": "ferrimagnetic"}, "notes_on_the_results": {"notes": ["With 2% less and more volume (steps of 0.02 in ln V), and the shape and atoms relaxed, in the same magnetic order, the pressure changes by +1.38 and −1.13 GPa, which is a bulk modulus of 62.7 GPa. Each 1% of volume changes a by 0.55%, b by 0.33% and c by 0.12%, and the angles too.", "The r²SCAN+U gap changes by −39 meV when squeezed and by +57 meV when stretched. Those make no single slope. The squeezed side alone gives a dE/d ln V of 1.95 eV and the stretched side 2.85, and neither counts as a result.", "The least direct gap changes by −42 meV when squeezed and by +62 meV when stretched. Those make no single slope. The squeezed side alone gives a dE/d ln V of 2.12 eV and the stretched side 3.11, and neither counts as a result.", "The integral of the spin density's size, which is 0.49 μB per atom, changes by −0.05% when squeezed and by +0.04% when stretched, so d ln m/d ln V is 0.02.", "The remaining notes are on the crystal's structure and ground state.", "Its opposed Co moments are equal, as in an antiferromagnet, and it counts as ferrimagnetic only because no symmetry relates their sites."]}, "run_times": {"this_property": ["r²SCAN+U relaxation in a fixed cell, 9 runs (48 atoms, 60 k-points, spin-polarised): from 1.9 min (4 steps) to 3.2 min (6 steps) on 16 vCPUs (AMD EPYC), summing to 22 min.", "r²SCAN+U single point with band energies, 3 runs (48 atoms, 60 k-points, bands at 29 k-points, spin-polarised): 64 to 92 s each on 16 vCPUs (AMD EPYC), summing to 3.8 min.", "Together these used 6.8 vCPU-hours."]}}